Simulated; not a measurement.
{"formula": "Zr5Si3", "space_group": "P6_3/mcm", "property": "vacancy", "of": {"defect": "Si vacancy", "charge": 0}, "method": {"name": "r²SCAN supercell, relaxed in a fixed cell", "program": "dft", "known_error": "In 25 pure metals the vacancy's energy was 0.3 eV from the measured one on average and up to 1.1 eV off; no alloy or metallic compound was checked, and of magnetic compounds only two oxides, whose O vacancies were 0.3 and 0.9 eV too high."}, "notes": ["It is in a supercell of 48 atoms that repeats every 9.7 Å.", "In the compound the chemical potential of Si is at most its element's, and wherever it is lower, the vacancy costs less by as much."], "caution": "Some of these results are doubtful; see the notes after them.", "structure": {"cell": {"a": 7.998, "c": 5.572}, "sites": [["Zr", "4d", "1/3", "2/3", 0], ["Zr", "6g", 0.2544, 0, 0.25], ["Si", "6g", 0.6114, 0, 0.25]], "relaxed_in": "r²SCAN", "starting_structure": "a measured one from the Crystallography Open Database"}, "values": {"formation_energy_with_its_atom_put_in_its_element_eV": 4.11, "the_same_with_no_atom_moved_eV": 4.21, "element_as": "Si (space group Fd-3m)", "change_of_net_moment_muB": null}, "ground_state": {"method": "r²SCAN", "program": "dft", "energy_above_hull_meV_per_atom": 22, "magnetic_order": "none"}, "notes_on_the_results": {"notes": ["Relaxing moves the nearest atoms: 9 Zr by between 0.05 Å inwards and 0.11 Å outwards.", "A learned potential (PET-OMat) gave DFT its first guess, and found no other low minimum by pushing the atoms around this vacancy.", "It came out with a moment of 1.0 μB, which isn't settled, since r²SCAN gives false moments to some non-magnetic metals."]}, "run_times": {"this_property": ["The learned potential PET-OMat, relaxations of a supercell with a vacancy (47 atoms, 1 defect position): 25 s on 16 vCPUs (AMD EPYC).", "r²SCAN relaxation in a fixed cell, 3 runs (3×3×3 k-mesh): from 26 s (48 atoms, 4 steps) to 2.3 min (47 atoms, spin-polarised, 4 steps) on 16 vCPUs (AMD EPYC), summing to 3.3 min.", "r²SCAN single point, 5 runs: from 13 s (16 atoms, 588 k-points) to 5.4 min (47 atoms, 196 k-points, spin-polarised) on 16 vCPUs (AMD EPYC), summing to 9.0 min.", "r²SCAN single point (16 atoms, 81 k-points): 9 s on 4 vCPUs (AMD EPYC).", "Together these used 3.4 vCPU-hours.", "Its runs, timed or not, include those on the perfect crystal, but not any shared ones behind its element's energy."]}}